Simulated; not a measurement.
{"formula": "MoN", "space_group": "P6_3/mmc", "property": "electron–phonon coupling and superconductivity", "method": {"name": "Harmonic phonons and their coupling to the electrons by linear response in r²SCAN, without spin–orbit coupling, and then the isotropic Eliashberg equations, with an assumed μ* of 0.13, the conventional value (arXiv:cond-mat/9604124), which we take at the phonons' root mean square energy", "program": "dft", "known_error": "In our tests on 39 superconductors it gave 0.3 to 5.5 times the measured transition temperature, and typically 1.3 times, on 20 its λ was typically 1.5 times the value inferred from experiment, and a few metals that hardly superconduct, or don't, got transitions of up to 12 K."}, "notes": ["The mesh of phonons stands for a supercell 11 Å wide. The electrons' smearing of 0.4 eV, with which the phonons were calculated, can hide a weak charge-density wave.", "Our own script gets the gap at 0 K, which is Δ and not 2Δ, from the isotropic transition by Mitrović's fit, the coherence length from that gap, and the penetration depth from λ and the plasma energy, as means over directions for a crystal without defects."], "caution": "The crystal's structure or ground state is in some doubt; see the notes after the results.", "structure": {"cell": {"a": 2.846, "c": 11.391}, "sites": [["Mo", "2a", 0, 0, 0], ["Mo", "2b", 0, 0, 0.25], ["N", "4f", "1/3", "2/3", 0.1301]], "relaxed_in": "r²SCAN", "starting_structure": "a calculated one from the Materials Project"}, "values": {"electron_phonon_coupling_lambda": 0.76, "lambda_by_the_element_that_moves": {"Mo": 0.58, "N": 0.18}, "three_lowest_branches_share_of_lambda_percent": 43, "most_strongly_coupled_share_of_the_zone_that_gives_half_of_lambda_percent": 38, "superconducting_temperature_K": 8.9, "superconducting_temperature_at_other_mu_star_K": {"0.10": 12, "0.16": 6.6}, "superconducting_temperature_anisotropic_K": 9.6, "superconducting_temperature_by_mcmillans_formula_K": 9.9, "superconducting_temperature_by_allen_and_dynes_formula_K": 10, "superconducting_gap_meV": 1.4, "gap_spread_percent": 57, "london_penetration_depth_nm": 38, "coherence_length_nm": 61, "sommerfeld_coefficient_with_phonon_enhancement_mJ_per_K2_per_mol_of_formula_units": 2.8, "states_of_both_spins_at_fermi_level_per_eV_per_atom": 0.34, "plasma_energy_eV": 6.8, "root_mean_square_fermi_speed_1e6_m_per_s": 0.72, "coupling_weighted_logarithmic_mean_phonon_energy_meV": 26, "coupling_weighted_root_mean_square_phonon_energy_meV": 35, "lambda_times_mean_square_phonon_energy_meV2": 950, "phonon_energy_below_which_half_of_lambda_lies_meV": 22, "highest_phonon_energy_meV": 76}, "measured": ["Measured on MoN (phase not stated): superconducting temperature 12 K (approximate).", "Measured on MoN (δ): superconducting temperature 12 K."], "ground_state": {"method": "r²SCAN", "program": "dft", "energy_above_hull_meV_per_atom": 47, "magnetic_order": "none"}, "notes_on_the_results": {"notes": ["The anisotropic transition temperature is from equations that let the gap vary over the Fermi surface, and follow the density of states away from the Fermi level. At a quarter of that temperature, the middle 90% of the states at the Fermi level have gaps of 1.05 to 1.88 meV, a spread of 57% of their mean.", "With an eighth of the points on the mesh for the Fermi surface, λ comes out 9% higher, and the transition 2.3 K higher. That is usually mostly the coarser mesh's own error, and no error bar. The full mesh's density of states is within 3% of the converged one. The phonons' own mesh wasn't refined. The phonons were calculated directly at only some of the wavevectors that would double the primitive cell, so an instability there could be missed. They are only interpolated at q = (0, 0, 0.5) and q = (0.5, 0, 0.5) in the reciprocal axes of the cell that is given.", "The remaining notes are on the crystal's structure and ground state.", "Another structure of this formula, a measured one (COD 1532798) in space group P6_3mc, lies 14 meV per atom below the crystal."]}, "run_times": {"this_property": ["r²SCAN single point, 2 runs (8 atoms): 2 s (128 k-points) and 7 s (1,445 k-points) on 4 vCPUs.", "r²SCAN relaxation (8 atoms, 676 k-points, 5 steps): 25 s on 4 vCPUs (Intel Xeon).", "r²SCAN DFPT electron–phonon coupling with its ground state, Boltzmann resistivity and Eliashberg equations (8 atoms, 432 k-points, 16-point q-mesh, 8,192-point fine k- and q-mesh): 25 min on 16 vCPUs (AMD EPYC).", "Together these used 6.6 vCPU-hours."]}}